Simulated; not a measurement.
{"formula": "BaNi2Rh", "space_group": "R-3m", "property": "electric field gradients and quadrupole couplings", "method": {"name": "r²SCAN", "program": "our DFT code", "known_error": "In our tests on 74 crystals, none a known magnet or with a U, 83 quadrupole couplings lay typically 10% from the measured ones, but small ones can be far off, and in four salts with nearly degenerate d orbitals Fe's Mössbauer splittings were mostly 1.6 to 3 times too large."}, "notes": ["The gradients are for atoms at rest. Vzz is the tensor's principal value of largest size. A coupling is the size of eQVzz/h, for the isotope's tabulated quadrupole moment Q (Stone, IAEA, INDC(NDS)-0833, 2021).", "The gradient at Ni is less sure than the known error says. In our repeats of gradients over 0.3 × 10²¹ V/m² that passed our other checks, our DFT code's and VASP's sizes differed by over a quarter at 17 of 48 sites of Ni and 12 of 44 of Ir, against 4% of all others.", "The gradients are those of the magnetic state, whose order, uneven filling of the orbitals or slight distortion can give a site a gradient or an asymmetry that the structure's symmetry forbids. Where it makes a site's atoms differ, the largest is given. An NQR line leaves out the hyperfine field of that order, which would split it."], "caution": "Some of these results are doubtful; see the notes after them.", "values": {"sites": {"Ba": {"Vzz_1e21_V_per_m2": -17.1, "asymmetry": 0.0, "Vzz_axis": "along c (towards a neighbouring Ni)", "isotope": "137Ba", "quadrupole_coupling_size_MHz": 97.7, "highest_NQR_line_MHz": 48.9}, "Ni": {"Vzz_1e21_V_per_m2": -0.91, "asymmetry": 0.0, "isotope": "61Ni", "quadrupole_coupling_size_MHz": 3.58, "highest_NQR_line_MHz": 1.79}, "Rh": {"Vzz_1e21_V_per_m2": -2.23, "asymmetry": 0.0}}}, "structure": {"cell": {"a": 4.2, "c": 16.181}, "sites": [["Ba", "3a", 0, 0, 0], ["Ni", "6c", 0, 0, 0.181], ["Rh", "3b", 0, 0, 0.5]], "relaxed_in": "r²SCAN", "starting_structure": "a calculated one from the Alexandria database"}, "ground_state": {"method": "r²SCAN", "program": "our DFT code", "energy_above_hull_meV_per_atom": 45, "magnetic_order": "antiferromagnetic", "kind_of_order_is_decided_in_this_method": false}, "notes_on_the_results": {"notes": ["At Ni and Rh, a coarser mesh of k-points may change the gradient by up to a quarter, or by 0.04 × 10²¹ V/m² where it is small.", "The remaining notes are on the crystal's structure and ground state.", "The magnetic order is undecided, since the lowest states are too close to rank with confidence. DFT often gives a metal weak moments that the real one lacks, so this one's may not be real."]}, "run_times": {"this_property": ["Our DFT code, r²SCAN single point with electric field gradients, 2 runs (8 atoms, spin-polarised): 54 s (1,250 k-points) and 85 s (2,646 k-points) on 16 vCPUs (AMD EPYC)."]}}